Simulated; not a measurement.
{"series": "Ions by the loss of NH2 from B(NH2)2X, in the gas", "what_changes": "the ligand X", "about": "These values are gathered from the members' own records, and the series may have further members that aren't given here. A pair of members is compared in the methods that have both. The methods disagree on it if two put it in opposite orders, each by more than any stated margin, and it's otherwise too close to tell if one is within that margin. Signs are counted likewise. A percentage is null where the mean size is within the margin. Agreement between methods doesn't show that they're right.", "quantities": [{"quantity": "the threshold at 0 K of dissociative attachment, with the electron on what is lost, in eV"}, {"quantity": "the threshold at 0 K of dissociative ionisation, in eV", "methods_and_checks": ["A threshold is the least energy that an electron has to bring for the parts at rest, with no barrier or resonance calculated, and a negative one means that the step gives out energy. Single points in PySCF, in a triple-zeta basis with diffuse functions (quadruple zeta for CCSD(T)), on ωB97X-D3(BJ) structures, with a shared spin–orbit shift and, unless the value is vertical, zero-point energy. A member may never have been made. Each ion has the lowest form that any start reached. Other isomers weren't searched for, and may lie lower. The check that follows covers only the members that are marked as within it. On 16 measured thresholds of dissociative ionisation (of halomethanes, three hydrides and three carbonyls), ωB97M-V is off by a mean of 0.25 eV (2.1%), which passes the limit of 3% that was set beforehand, as do its trends."], "members": [{"member": "e⁻ + BH(NH2)2 → BH(NH2)⁺ + NH2 + 2 e⁻ (X = H)", "ωB97M-V": 12.36, "PBE0-D3(BJ)": 12.43, "r²SCAN-D4": 12.32, "B2GP-PLYP-D3(BJ)": 12.33, "CCSD(T)": 12.39}, {"member": "e⁻ + BMe(NH2)2 → BMe(NH2)⁺ + NH2 + 2 e⁻ (X = Me)", "ωB97M-V": 11.44, "PBE0-D3(BJ)": 11.46, "r²SCAN-D4": 11.33, "B2GP-PLYP-D3(BJ)": 11.44, "CCSD(T)": 11.55}, {"member": "e⁻ + BF(NH2)2 → BF(NH2)⁺ + NH2 + 2 e⁻ (X = F)", "ωB97M-V": 12.68, "PBE0-D3(BJ)": 12.7, "r²SCAN-D4": 12.59, "B2GP-PLYP-D3(BJ)": 12.67, "CCSD(T)": 12.74}, {"member": "e⁻ + BCl(NH2)2 → BCl(NH2)⁺ + NH2 + 2 e⁻ (X = Cl)", "ωB97M-V": 12.27, "PBE0-D3(BJ)": 12.29, "r²SCAN-D4": 12.15, "B2GP-PLYP-D3(BJ)": 12.25, "CCSD(T)": 12.33}, {"member": "e⁻ + B(NH2)3 → B(NH2)2⁺ + NH2 + 2 e⁻ (X = NH2, amido)", "ωB97M-V": 11.07, "PBE0-D3(BJ)": 11.08, "r²SCAN-D4": 10.96, "B2GP-PLYP-D3(BJ)": 11.06, "CCSD(T)": 11.16}], "agreement": {"margin": 0.05, "all methods": {"on_each_member's_sign": {"agree": 5, "disagree": 0}, "on_each_pair's_order": {"agree": 10, "disagree": 0}}, "PBE0-D3(BJ) against ωB97M-V": {"on_each_member's_sign": {"agree": 5, "disagree": 0}, "on_each_pair's_order": {"agree": 10, "disagree": 0}, "mean_difference": 0.028, "mean_absolute_difference_as_percent_of_the_mean_size": 0.2, "mean_absolute_difference_in_changes_between_members_as_percent_of_their_mean_size": 2.9}, "r²SCAN-D4 against ωB97M-V": {"on_each_member's_sign": {"agree": 5, "disagree": 0}, "on_each_pair's_order": {"agree": 10, "disagree": 0}, "mean_difference": -0.094, "mean_absolute_difference_as_percent_of_the_mean_size": 0.8, "mean_absolute_difference_in_changes_between_members_as_percent_of_their_mean_size": 4.3}, "B2GP-PLYP-D3(BJ) against ωB97M-V": {"on_each_member's_sign": {"agree": 5, "disagree": 0}, "on_each_pair's_order": {"agree": 10, "disagree": 0}, "mean_difference": -0.014, "mean_absolute_difference_as_percent_of_the_mean_size": 0.1, "mean_absolute_difference_in_changes_between_members_as_percent_of_their_mean_size": 1.7}, "CCSD(T) against ωB97M-V": {"on_each_member's_sign": {"agree": 5, "disagree": 0}, "on_each_pair's_order": {"agree": 10, "disagree": 0}, "mean_difference": 0.07, "mean_absolute_difference_as_percent_of_the_mean_size": 0.6, "mean_absolute_difference_in_changes_between_members_as_percent_of_their_mean_size": 4.6}}}, {"quantity": "the threshold at 0 K of dissociative attachment, with the electron on what remains, in eV"}]}